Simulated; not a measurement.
{"material": "amorphous Ge₄₀Te₃₂Se₂₈", "family": "infrared chalcogenide glasses", "design": {"base": "Se", "second": "Te", "second_percent": 32, "third": "Ge", "third_percent": 40, "fourth": null, "fourth_percent": 0}, "nominal_atomic_percent": {"Ge": 40.0, "Se": 28.0, "Te": 32.0}, "method": "One cell of this glass, which learned potentials quenched from the melt and DFT then relaxed. One cell's values scatter about the glass's. The melts were cooled under a load, which was chosen to bring six trial glasses near their measured densities. So fast a quench leaves more disorder than a real glass has, and the composition may really crystallise or unmix. VASP then calculated the cells in r²SCAN+rVV10 at one k-point, without spin. A cell counts as relaxed if no force is over 0.15 eV/Å. A learned potential proposes how the ions follow a strain or a field, and directions in which it slides are pinned. That can leave one cell's modulus a fifth too high. The moduli are Voigt's averages, an upper bound. Neighbours are counted within 0.4 Å of the sum of their covalent radii but not across four-membered rings, and their means are over the atoms. The mean bond length averages each kind of bond's median. The formation energy is from the elements' crystals and molecules, whose runs had their own cutoff and k-meshes, with no correction. The electrons' responses are plain r²SCAN's. The spectrum is of independent electrons on a finer mesh, with the empty bands raised by HSE06's shift. Tauc's line is fitted where α is 100,000 to 400,000 per cm. The index is at 1550 nm, from that spectrum alone. The index leaves out the defects' absorption, below the Tauc gap or under 0.25 eV in r²SCAN. A nearly gapless cell's index can be a fifth from the others'.", "check_against_measurements": {"summary": "Against measurements on chalcogenide films and glasses, this method's mean error, and its root-mean-square error in a change, were: density 3% low and 4% (32 cases, and 1 with no value); Young's modulus 14% low and 20% (32 cases); index 7% high and 11% (18 cases); dielectric constant κ 4% high and 24% (8 cases, and 2 with no value); Tauc gap 22% low and 29% (27 cases). Over amorphous materials of all sorts, they were 1% high and 2% for 50 bond lengths, and 1% high and 13% for 53 coordination numbers. Between like materials the Tauc gap did no better than predicting no change. There were too few cases to judge dielectric constant κ. No formation energy or thermal conductivity was compared.", "properties": {"density": {"bar": "met", "least_change_taken_as_resolved": "10%"}, "Young's modulus": {"bar": "missed, with an error in a change of 20%, against a bar of 13% and 44% for predicting no change", "least_change_taken_as_resolved": "22%"}, "refractive index": {"bar": "missed, with an error in a change of 11%, against a bar of 3.5% and 22% for predicting no change", "least_change_taken_as_resolved": "13%"}, "mean bond length": {"bar": "missed, with an error in a change of 2.7% among films, against a bar of 2% and 22% for predicting no change", "least_change_taken_as_resolved": "4%"}, "mean coordination number": {"bar": "missed, with an error in a change of 13% (15% among films), against a bar of 10% and 69% for predicting no change", "least_change_taken_as_resolved": "17%"}}, "failed": {"Tauc gap, between like materials": "an error in a change of 29%, against a bar of 9% and 24% for predicting no change"}}, "atoms_in_the_cell": {"Ge": 40, "Se": 28, "Te": 32}, "density_g_per_cm3": 4.999, "youngs_modulus_gpa": 24.838, "mean_coordination": 2.76, "mean_bond_length_angstrom": 2.566, "formation_energy_ev_per_atom": -0.046, "static_dielectric_constant": 20.161, "refractive_index": 3.758, "tauc_gap_ev": 0.62, "bulk_modulus_gpa": 17.827, "shear_modulus_gpa": 9.796, "electronic_dielectric_constant": 11.683, "hse06_gap_between_levels_at_gamma_ev": 0.97, "failures": [], "structure_from_the_learned_potential": {"cubic_cell_side_angstrom": 14.572, "positions_angstrom": {"Ge": [[0.447, 7.924, 9.52], [6.22, 5.769, 13.333], [5.699, 10.276, 8.764], [12.896, 13.846, 3.259], [6.34, 12.562, 3.932], [8.033, 11.832, 9.228], [7.438, 1.209, 0.815], [4.28, 3.808, 11.49], [3.605, 9.472, 0.665], [3.939, 4.924, 3.822], [7.449, 5.95, 4.127], [14.499, 11.146, 6.921], [4.126, 13.842, 0.901], [6.616, 9.226, 3.139], [4.395, 0.746, 9.558], [2.097, 5.655, 13.791], [11.565, 6.797, 1.482], [8.96, 7.093, 5.703], [8.116, 7.559, 9.345], [2.308, 12.1, 9.515], [4.988, 2.733, 0.961], [9.112, 8.845, 12.935], [10.686, 12.504, 12.327], [10.945, 4.288, 10.833], [14.072, 2.98, 8.915], [12.824, 8.589, 6.472], [14.005, 7.478, 0.355], [10.536, 1.484, 9.002], [0.154, 5.97, 3.123], [13.648, 1.768, 5.873], [3.211, 12.319, 7.205], [12.499, 10.222, 2.593], [5.12, 11.102, 12.604], [6.877, 2.139, 4.532], [7.01, 0.056, 7.586], [13.131, 1.489, 2.357], [11.28, 2.103, 14.53], [13.087, 12.386, 0.197], [0.943, 4.52, 10.205], [11.243, 7.522, 4.83]], "Se": [[12.196, 10.922, 6.411], [0.184, 2.415, 3.819], [0.07, 8.302, 2.632], [0.616, 1.266, 7.649], [7.322, 7.178, 2.096], [13.597, 1.46, 0.038], [8.089, 3.809, 3.351], [8.242, 12.918, 6.738], [6.045, 3.196, 12.936], [0.19, 4.949, 0.974], [11.318, 4.316, 13.492], [6.21, 13.913, 14.328], [5.485, 8.999, 13.869], [10.973, 2.501, 2.278], [0.634, 8.947, 6.291], [10.505, 8.666, 2.834], [9.023, 2.89, 10.359], [5.392, 6.089, 5.291], [4.499, 3.108, 9.233], [5.868, 7.86, 8.748], [8.44, 6.816, 11.589], [13.118, 13.23, 12.592], [4.512, 10.498, 6.593], [4.31, 6.151, 11.778], [12.265, 14.376, 5.506], [14.554, 11.653, 9.25], [7.472, 2.284, 6.853], [4.166, 13.543, 3.238]], "Te": [[9.513, 0.541, 13.535], [4.212, 5.375, 1.163], [1.739, 5.515, 5.147], [8.867, 5.588, 7.814], [10.991, 12.746, 1.887], [12.576, 1.974, 10.809], [8.031, 0.095, 3.339], [14.198, 6.2, 11.653], [12.454, 9.877, 14.43], [10.465, 13.322, 9.795], [9.493, 5.546, 0.342], [0.41, 12.614, 2.063], [2.706, 11.872, 14.444], [2.361, 14.341, 10.856], [4.303, 2.316, 3.899], [7.794, 9.42, 5.568], [12.145, 5.302, 3.782], [3.945, 9.035, 3.197], [12.598, 3.921, 6.991], [2.244, 6.017, 8.604], [1.907, 2.931, 12.124], [3.548, 10.006, 10.455], [11.114, 9.655, 11.271], [9.727, 9.612, 8.768], [7.742, 10.967, 11.946], [4.342, 0.115, 6.952], [1.755, 8.407, 13.732], [12.576, 7.126, 8.573], [1.32, 12.803, 5.505], [7.195, 11.277, 1.71], [6.781, 14.47, 10.207], [2.701, 1.392, 0.42]]}}, "structure_relaxed_by_dft": {"cubic_cell_side_angstrom": 14.512, "positions_angstrom": {"Ge": [[0.274, 7.929, 9.778], [6.157, 5.946, 13.299], [5.836, 10.368, 8.681], [12.819, 13.607, 3.27], [6.22, 12.588, 4.011], [8.438, 11.979, 9.227], [7.521, 1.259, 0.785], [4.269, 3.901, 11.461], [3.569, 9.501, 0.62], [3.955, 4.994, 3.871], [7.401, 5.97, 4.187], [14.44, 11.107, 6.846], [4.122, 13.873, 0.87], [6.524, 9.211, 3.222], [4.371, 0.862, 9.507], [1.987, 5.58, 13.769], [11.447, 6.693, 1.413], [8.94, 7.082, 5.759], [8.05, 7.5, 9.345], [2.315, 12.148, 9.468], [5.042, 2.859, 1.022], [9.098, 8.765, 12.94], [10.839, 12.363, 12.324], [10.819, 4.268, 10.752], [14.025, 2.985, 8.81], [12.824, 8.494, 6.385], [13.885, 7.478, 0.213], [10.535, 1.394, 8.88], [0.121, 5.884, 3.02], [13.533, 1.697, 5.805], [3.192, 12.319, 7.16], [12.348, 10.165, 2.573], [5.174, 11.219, 12.536], [6.871, 2.146, 4.592], [6.936, 14.433, 7.569], [13.03, 1.314, 2.336], [11.194, 2.033, 14.441], [13.178, 12.274, 0.174], [0.964, 4.527, 10.108], [11.209, 7.408, 4.811]], "Se": [[12.131, 10.82, 6.353], [0.131, 2.334, 3.772], [0.024, 8.206, 2.525], [0.544, 1.181, 7.587], [7.199, 7.165, 2.135], [13.502, 1.377, 0.013], [8.088, 3.834, 3.431], [8.474, 12.894, 6.774], [6.027, 3.33, 12.948], [0.191, 4.721, 0.967], [11.229, 4.277, 13.479], [6.232, 13.868, 14.312], [5.481, 9.068, 13.785], [10.853, 2.337, 2.255], [0.672, 8.931, 6.158], [10.387, 8.557, 2.834], [8.954, 2.806, 10.175], [5.366, 6.143, 5.41], [4.522, 3.25, 9.192], [5.84, 7.896, 8.746], [8.379, 6.724, 11.577], [13.294, 13.004, 12.463], [4.463, 10.478, 6.56], [4.284, 6.239, 11.703], [12.051, 14.333, 5.437], [0.016, 11.533, 9.187], [7.425, 2.197, 6.916], [4.077, 13.544, 3.198]], "Te": [[9.446, 0.538, 13.318], [4.105, 5.448, 1.243], [1.665, 5.476, 5.072], [8.811, 5.514, 7.825], [10.944, 12.643, 1.687], [12.52, 1.995, 10.729], [7.984, 0.096, 3.378], [14.054, 6.018, 11.706], [12.356, 9.767, 14.368], [10.823, 13.198, 9.754], [9.335, 5.407, 0.37], [0.498, 12.393, 2.12], [2.677, 11.911, 14.299], [2.226, 14.456, 10.728], [4.292, 2.387, 3.965], [7.866, 9.441, 5.602], [12.086, 5.195, 3.699], [3.832, 9.046, 3.182], [12.468, 3.85, 6.885], [2.175, 6.235, 8.649], [1.904, 2.928, 12.055], [3.662, 10.106, 10.394], [11.164, 9.488, 11.247], [9.745, 9.536, 8.777], [7.776, 10.885, 11.902], [4.306, 0.19, 6.885], [1.745, 8.39, 13.595], [12.492, 7.058, 8.51], [1.276, 12.839, 5.489], [7.08, 11.268, 1.801], [6.538, 13.93, 10.153], [2.754, 1.527, 0.435]]}}, "run_times": ["melt and quench on a learned NEP in LAMMPS, and an anneal on PET-MAD-S 1.6, 6 runs (100 atoms): 1,014 to 1,244 s each on 4 vCPUs (AMD EPYC).", "r²SCAN+rVV10 relaxation in VASP, 6 runs (100 atoms): 496 to 3,109 s each on 16 vCPUs (AMD EPYC).", "r²SCAN response to a field in VASP, 4 runs (100 atoms): 1,498 to 3,150 s each on 16 vCPUs (AMD EPYC, Intel Xeon).", "r²SCAN+rVV10 force constants in VASP, 4 runs (100 atoms): 447 to 758 s each on 16 vCPUs (AMD EPYC, Intel Xeon).", "r²SCAN+rVV10 elastic constants in VASP, 6 runs (100 atoms): 700 to 1,336 s each on 16 vCPUs (AMD EPYC, Intel Xeon).", "HSE06 levels in VASP, 4 runs (100 atoms): 211 to 247 s each on 16 vCPUs (AMD EPYC).", "r²SCAN optical spectrum in VASP, 4 runs (100 atoms): 499 to 763 s each on 16 vCPUs (AMD EPYC, Intel Xeon)."]}